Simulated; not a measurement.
{"formula": "Na2ScInSe4", "space_group": "P2/m", "property": "spin–orbit splittings at the band edges", "method": {"name": "r²SCAN with spin–orbit coupling", "program": "dft", "known_error": "In our tests on 11 semiconductors with no atom heavier than tellurium, r²SCAN's split-off energies were typically 5% under the measured ones (in Carrier and Wei, arXiv:cond-mat/0403409), while its gaps are usually too narrow, and its spin splittings have had only one test against measurement (Sakano et al., arXiv:1205.3005)."}, "notes": ["The bands, and so the gap, were made self-consistent with spin–orbit coupling, with no atom moved.", "The crystal has an inversion, which with time reversal keeps every level twofold, so no band's spins are split.", "Coordinates of k are in the reciprocal axes of the conventional cell."], "caution": "Some of these results are doubtful; see the notes after them.", "structure": {"cell": {"a": 6.898, "b": 3.955, "c": 7.301, "beta": 108.6}, "sites": [["Na", "1a", 0, 0, 0], ["Na", "1e", 0.5, 0.5, 0], ["Sc", "1f", 0, 0.5, 0.5], ["In", "1g", 0.5, 0, 0.5], ["Se", "2m", 0.234, 0, 0.7219], ["Se", "2n", 0.2583, 0.5, 0.2795]], "relaxed_in": "r²SCAN", "starting_structure": "a calculated one from the Alexandria database"}, "values": {"r²SCAN_gap_without_the_coupling_eV": 1.09, "r²SCAN_gap_with_the_coupling_eV": 0.97, "valence_top_at": "Γ", "conduction_bottom_at": "zone-boundary point k = (0.5, 0.5, −0.5)", "valence_spin_splitting_meV": 0, "valence_spin_splitting_coefficient_α_eV_Å": 0, "conduction_spin_splitting_meV": 0, "conduction_spin_splitting_coefficient_α_eV_Å": 0}, "ground_state": {"method": "r²SCAN", "program": "dft", "energy_above_hull_meV_per_atom": 17, "magnetic_order": "none"}, "notes_on_the_results": {"notes": ["Without the coupling, the valence edge at Γ has three levels within 269 meV. With it, the second pair of levels there lies 140 meV lower than the first, and the third 426 meV lower. The closest fit to one threefold level has a split-off energy of 270 meV. That doesn't count as a value, since without the coupling another level lies only 81 meV beyond them, and may be among those pairs.", "Without the coupling, the conduction edge isn't a threefold level that lies clear of the other bands, so it gets no split-off energy.", "The remaining notes are on the crystal's structure and ground state.", "At its size, the gap in r²SCAN is typically 20 to 40% too narrow, by our tests, and can be under half the real one."]}, "run_times": {"this_property": ["r²SCAN+SOC single point with band energies (8 atoms, 54 k-points, with a search for the band edges over many further k-points): 6 s on 16 vCPUs (AMD EPYC)."]}}